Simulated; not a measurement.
{"property": "XPS core-level shifts at a defect", "host": "zinc-blende GaAs", "formula": "GaAs", "space_group": "F-43m", "defect": "Si on a site of As", "symbol": "Si_As(-1)", "charge": -1, "series": ["Core-level shifts of Si in zinc-blende GaAs", "Core-level shifts of the host's atoms around a guest on a site of As in zinc-blende GaAs"], "method": "Every value is calculated by DFT, and not measured, in the plane-wave PAW program VASP 6.6.1. The cell has 216 sites, on a lattice from r²SCAN in our DFT code, with one mean-value k-point, a cutoff of 410 eV, a finer grid for the density than usual and the PAW files As_GW, Ga_GW and Si_GW. The Ga that gets a hole has Ga_d_GW instead, whose d shell is in the valence, both with the hole and without, but not in the relaxation or the table of atoms. The start is the lowest state of this charge in an earlier search of many sites, shapes and spins, in r²SCAN and HSE06. Its relaxation is in the meta-GGA r²SCAN, as a closed shell. That state's bonds, charges and core levels are used to choose at most three atoms, within 5.5 Å of the defect. On that structure, r²SCAN, the screened hybrid HSE06 and the GGA PBEsol give each one's binding energy as the difference of two total energies (ΔSCF), without and with a whole core hole. Its electron leaves the cell, the valence electrons relax, and the atoms and the other core electrons are held. The hole has no spin, and there is no spin–orbit coupling. Such an energy holds a constant of the PAW file, so only its shift is given, from a reference in the same supercell. Our own code aligns each cell with the perfect one by its far atoms' core levels, and takes out the potential of a charged defect's images, as Kumagai and Oba's point charges (Phys. Rev. B 89, 195205) in the crystal's calculated static permittivity. Bader charges are from critic2, with the smooth valence density summed in the whole density's basins, so they can differ from all-electron ones. The warm-ups start from neutral atoms' density, which in a charged cell draws a harmless warning from VASP's mixer (BRMIX).", "definitions": "A positive shift is to a higher binding energy. It's that between two peaks of one sample, with one Fermi level, in the limit of few defects. A defect that moves the Fermi level also moves all the peaks together, which isn't counted. A charged defect's own potential is counted, with no screening by free carriers or by a nearby defect of the other sign. The initial-state part is from the Kohn–Sham core level in the ground state, and the screening part is the rest, which is negative where the electrons screen the hole better than at the reference. The final state is the one that an SCF with a closed shell reached, and there are no satellites, widths or intensities. Few atoms lie beside a dilute defect, so a shift doesn't show that its peak could be seen. A small v is a vacancy.", "lab_check": "This method missed its lab check, whose mark was a mean miss of 25%. On 36 shifts of a host's atom with one or two known bonds changed, r²SCAN's mean miss was 0.63 eV, or 56% of the measured shifts' mean size (59% in HSE06 and 52% in PBEsol). Of the 34 that were measured at 0.3 eV or more, it gave 33 the right sign and 1 almost no shift, but it gave the smaller shift of Si–H in silicon the wrong sign. All are lines of O, C, Si, Ge or As, so no metal's line was checked, and none was measured at a lone defect in a bulk crystal. They are of the same bond at a surface, at an interface or in a film, where its strain, screening and charge differ. Our shift was too large in 13 of the 14 where our defect was charged (mostly O–H), and too small in 15 of the 22 where it was neutral. On 6 shifts between two forms of a guest, mostly in heavily doped or implanted samples, r²SCAN's mean miss was 2.55 eV (89%), with every sign right. Most of that miss is from two shifts in SiO₂ between forms of opposite charge, which it made about 2.5 times too large.", "known_error": "In our tests in r²SCAN, a cell about twice as large moved 35 shifts at 16 charged defects by a mean 0.02 eV (1.5% of their mean size) and at most 0.08, and 12 shifts at 6 neutral ones by a mean 0.04 eV (6%) and at most 0.15, at a deep defect in silicon. A cutoff of 600 eV with harder PAW files for the light elements moved 20 shifts by a mean 0.01 eV (0.7%). Like atoms' core levels in the perfect cells differ by up to 0.04 eV, and mostly by under 0.01, so a shift of under 0.1 eV means little. Searching 61 defects again, with three times the random moves, found a lower state at 7 of their 183 stable charges (4%).", "notes": ["With one k-point, atoms that should be alike beside a deep defect in silicon can differ in their places and shifts, and the most shifted of them is the one given. This host's narrow gap probably gives it the same error.", "In our tests on a few gas molecules, the frozen core of this PAW file for Si made Si 2p shifts about 10% larger than all-electron ΔSCF's in PySCF with bonds to F or Cl, and about 20% with bonds to O.", "This PAW file for As freezes the shallow 3d shell that holds the hole, which can put its shifts off, above all beside O or F. "], "lines": [{"line": "Si 2p", "atom": "Si1", "which": "the defect's own Si", "neighbours_in_r²SCAN": "4 Ga at 2.37 to 2.38 Å", "Bader_charge_in_r²SCAN_e": -0.09, "against": "the line of Si_Ga(+1) in the same crystal", "note": "With the hole in the reference the far atoms feel only part of the charge that they do of a hole in the perfect crystal (73% in PBEsol). So some charge may have fallen towards that hole, or another final state may lie close by, and this shift is less sure.", "shift_eV": {"r²SCAN": -3.0, "HSE06": -3.05, "PBEsol": -2.69}, "agreement_between_methods": "The three methods agree on the sign. They span 0.36 eV, or 12% of their mean size.", "parts_in_r²SCAN_eV": {"initial_state": -2.94, "screening": -0.06}, "alignment_and_images_included_in_r²SCAN_eV": -0.34, "reference_sites_in_r²SCAN": [{"neighbours": "4 As at 2.39 Å"}]}, {"line": "Ga 2p", "atom": "Ga2", "which": "the Ga whose bonds the defect changes most, or one of several such, which is on or near a site of its own, 2.4 Å from the nearest part of the defect", "neighbours_in_r²SCAN": "1 Si at 2.37 Å and 3 As at 2.47 Å", "Bader_charge_in_r²SCAN_e": 0.49, "against": "the line of Ga in the perfect crystal", "shift_eV": {"r²SCAN": -0.6, "HSE06": -0.62, "PBEsol": -0.55}, "agreement_between_methods": "The three methods agree on the sign. They span 0.07 eV, or 12% of their mean size.", "parts_in_r²SCAN_eV": {"initial_state": -0.56, "screening": -0.04}, "alignment_and_images_included_in_r²SCAN_eV": -0.17, "reference_sites_in_r²SCAN": [{"neighbours": "4 As at 2.45 Å", "Bader_charge_e": 0.67}]}, {"line": "As 3d", "atom": "As16", "which": "of the As at and around the defect, the one with the largest initial-state shift, which is on or near a site of its own, 4.0 Å from the nearest part of the defect", "neighbours_in_r²SCAN": "4 Ga at 2.44 to 2.47 Å", "Bader_charge_in_r²SCAN_e": -0.67, "against": "the line of As in the perfect crystal", "shift_eV": {"r²SCAN": -0.28, "HSE06": -0.28, "PBEsol": -0.26}, "agreement_between_methods": "The three methods agree on the sign. They span 0.02 eV, or 7% of their mean size.", "parts_in_r²SCAN_eV": {"initial_state": -0.27, "screening": -0.01}, "alignment_and_images_included_in_r²SCAN_eV": -0.16, "reference_sites_in_r²SCAN": [{"neighbours": "4 Ga at 2.45 Å", "Bader_charge_e": -0.67}]}], "structure_in_r²SCAN": {"shape": "One Si lies on a 4-fold site of As, with 4 Ga at 2.37 to 2.38 Å.", "largest_force_eV_per_Å": 0.01, "triplet_above_the_closed_shell_at_this_structure_and_k_point_eV": 1.51, "references": {"Si_Ga(+1)": "One Si lies on a 4-fold site of Ga, with 4 As at 2.39 Å."}, "primitive_cell_Å": ["2.8340 -2.8341 0.0000", "-2.8340 0.0000 -2.8340", "2.8340 2.8341 0.0000"], "supercell_matrix": [[3, 6, 3], [3, 0, 3], [3, 0, -3]], "nearest_image_Å": 17}, "run_times": ["r²SCAN relaxation in VASP, with core levels and a triplet's single point, 2 runs (216 atoms): 1,169 to 1,267 s each on 16 vCPUs (AMD EPYC).", "r²SCAN relaxation of the perfect cell in VASP, with core levels (216 atoms): 655 s on 16 vCPUs (AMD EPYC).", "r²SCAN single point in VASP, and its Bader charges in critic2, 3 runs (216 atoms): 976 to 1,279 s each on 16 vCPUs (AMD EPYC).", "r²SCAN single points without a core hole and with each, in VASP, from a semilocal warm-up, 5 runs (216 atoms): 631 to 1,419 s each on 16 vCPUs (AMD EPYC, Intel Xeon).", "HSE06 single point without a core hole, in VASP, from a semilocal warm-up, 5 runs (216 atoms): 1,531 to 2,956 s each on 16 vCPUs (AMD EPYC, Intel Xeon).", "HSE06 single point with a core hole, in VASP, from a semilocal warm-up, 6 runs (216 atoms): 1,331 to 2,628 s each on 16 vCPUs (AMD EPYC, Intel Xeon).", "PBEsol single points without a core hole and with each, in VASP, from a semilocal warm-up, 5 runs (216 atoms): 416 to 663 s each on 16 vCPUs (AMD EPYC, Intel Xeon).", "PBEsol single point without a core hole, in VASP, from a semilocal warm-up (216 atoms): 140 s on 16 vCPUs (Intel Xeon)."]}